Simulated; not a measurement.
{"formula": "Ba3Te2S", "space_group": "P-3m1", "property": "orbital make-up of the electronic states", "method": {"name": "r²SCAN+rVV10, with Löwdin's projections of the states", "program": "our DFT code", "known_error": "In our tests on 61 crystals, our DFT code and VASP agreed within 0.05 eV on a centre and 1 point on a share nine times in ten, but another choice of orbitals often changes a share by 10 to 60% of itself, and typically moves a centre by 0.1 eV, or by 0.3 for an early metal's d and 0.7 for a metal's p."}, "notes": ["Our DFT code projects the states on free atoms' orbitals, made orthogonal by Löwdin's method, and our own script averages over energy, so counts and shares are approximate.", "A shell's centre is the mean energy of the middle 80% of its filled states, over all its element's atoms, and its marks are the means around their 10% and 90% points. Its count includes its share of the bonds, so a formally empty shell has one too.", "Energies are from the valence-band top, and states are counted down to −17 eV. A shell may have gaps between its marks, so its centre is a mean and needn't be a level. Weight in a distant band can pull a mark far out, and the centre too.", "The shares of the highest filled and the lowest empty state are means over any states that are degenerate with them. Those within 0.3 eV can differ, since a flatter band nearby can outweigh that state.", "The rest of the states lies in shells that aren't named, such as most elements' outer s, or in no orbital, as between the atoms. Most metals' empty p shells aren't projected on, so their neighbours' counts and shares take in part of that weight.", "The empty d shell of Ba is projected on for the shares, and not for the counts.", "The d shell of Ba is wide enough to take in part of the neighbours' states, so its weight in the filled states can be too high.", "These states are calculated without spin–orbit coupling, which would split Ba 5p and Te 5p.", "The remaining notes are on the crystal's structure and ground state.", "The gap in r²SCAN+rVV10 is typically 20 to 30% too narrow, by our tests.", "With spin–orbit coupling a gap in r²SCAN+rVV10 is usually too narrow, so it needn't be nearer the real one than the gap without."], "structure": {"cell": {"a": 4.8, "c": 11.829}, "sites": [["Ba", "1a", 0, 0, 0], ["Ba", "2d", "1/3", "2/3", 0.3535], ["Te", "2d", "1/3", "2/3", 0.8234], ["S", "1b", 0, 0, 0.5]], "relaxed_in": "r²SCAN+rVV10", "starting_structure": "a calculated one from the Open Quantum Materials Database"}, "values": {"filled_shells": {"Ba 5p": {"electrons_per_atom": 6.0, "centre_eV": -12.46, "lower_mark_eV": -12.8, "upper_mark_eV": -11.9}, "Te 5s": {"electrons_per_atom": 1.8, "centre_eV": -9.24, "lower_mark_eV": -10.4, "upper_mark_eV": -9.1}, "Te 5p": {"electrons_per_atom": 5.4, "centre_eV": -0.93, "lower_mark_eV": -1.7, "upper_mark_eV": -0.4}, "S 3p": {"electrons_per_atom": 5.5, "centre_eV": -1.5, "lower_mark_eV": -2.0, "upper_mark_eV": -0.9}}, "shares_within_0.3_eV_of_the_valence_band_top_percent": {"Te 5p": 82, "Ba 5d": 9, "S 3p": 6, "the rest": 2}, "shares_within_0.3_eV_of_the_conduction_band_bottom_percent": {"Ba 5d": 95, "Te 5p": 2, "S 3p": 1, "the rest": 3}, "shares_of_the_highest_filled_state_percent": {"Te 5p": 86, "S 3p": 9, "Ba 5d": 3, "the rest": 2}, "shares_of_the_lowest_empty_state_percent": {"Ba 5d": 98, "the rest": 2}}, "ground_state": {"method": "r²SCAN+rVV10", "program": "our DFT code", "energy_above_hull_meV_per_atom": 28, "magnetic_order": "none"}, "notes_on_the_results": {"notes": ["The highest energy at which Ba 5p holds most of the states is −12.29 eV, and the next band begins 1.35 eV above that."]}, "run_times": {"this_property": ["Our DFT code, r²SCAN+rVV10 single point with density of states, 2 runs (6 atoms, 108 k-points, 845-point k-mesh for the density of states): 13 to 15 s each on 16 vCPUs (AMD EPYC).", "Of these, the runs added for the analysis of the shells (methods run: r²SCAN+rVV10) used 4.0 vCPU-minutes.", "Of these, the runs added for the analysis of the band edges (methods run: r²SCAN+rVV10) used 3.5 vCPU-minutes.", "A calculation may also rest on runs that weren't added for it."]}}